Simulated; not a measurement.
{"formula": "HfNiCuAl", "space_group": "F-43m", "property": "plasma frequency and Fermi velocity", "method": {"name": "r²SCAN", "program": "The DFT code and BoltzTraP2 26.3.1", "known_error": "In our tests on 28 metals, its plasma frequencies missed the measured ones by 13% in the median and were mostly too high, most of all in the magnets Fe and FeSn, at 1.7 and 2.6 times the measured."}, "notes": ["BoltzTraP2 interpolated the bands from 120 irreducible k-points. The sums over the Fermi surface are at 300 K, without spin–orbit coupling. The plasma frequency is Drude's, unscreened. All electrons are taken to have one mean free path λ, which isn't calculated. Correlations that make electrons heavier are left out."], "structure": {"cell": {"a": 6.097}, "sites": [["Hf", "4a", 0, 0, 0], ["Ni", "4c", 0.25, 0.25, 0.25], ["Cu", "4d", 0.75, 0.75, 0.75], ["Al", "4b", 0.5, 0.5, 0.5]], "relaxed_in": "r²SCAN", "starting_structure": "a calculated one from the Alexandria database"}, "values": {"plasma_frequency_eV": 3.91, "rms_fermi_velocity_1e5_m_per_s": 4.63, "resistivity_times_mean_free_path_1e-16_ohm_m2": 15.4}, "ground_state": {"method": "r²SCAN", "program": "dft", "energy_above_hull_meV_per_atom": 12, "magnetic_order": "none"}, "notes_on_the_results": {"notes": ["On their own k-mesh, these sums have 0.39 states per eV and atom at the Fermi level."]}, "run_times": {"this_property": ["r²SCAN single point with band energies, 3 runs (4 atoms, 9×9×9 k-mesh): from 7 s (bands at 56 k-points) to 11 s (bands at 320 k-points) on 4 vCPUs (AMD EPYC), summing to 26 s.", "BoltzTraP2, band interpolation and Boltzmann transport, 2 runs (4 atoms, 3 bands): 6 s (120 irreducible k-points) and 8 s (56 irreducible k-points) on 4 vCPUs (AMD EPYC).", "Together these used 2.7 vCPU-minutes."]}}